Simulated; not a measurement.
{"formula": "PdPt6Sn", "space_group": "P4/mmm", "property": "electric field gradients and quadrupole couplings", "method": {"name": "r²SCAN", "program": "dft", "known_error": "In our tests on 74 crystals, 83 quadrupole couplings of various elements lay typically 10% from the measured ones, and within 25% four times in five, though small ones can be far off."}, "notes": ["Spin–orbit coupling is left out, which can move the gradients at and beside Pt and Sn. In our tests it moved some heavy elements' by next to nothing, and Bi's in Bi₂Se₃ by over half."], "caution": "Some of these results are doubtful; see the notes after them.", "values": {"sites": null}, "structure": {"cell": {"a": 3.998, "c": 7.865}, "sites": [["Pd", "1a", 0, 0, 0], ["Pt", "1c", 0.5, 0.5, 0], ["Pt", "1d", 0.5, 0.5, 0.5], ["Pt", "4i", 0, 0.5, 0.2482], ["Sn", "1b", 0, 0, 0.5]], "relaxed_in": "r²SCAN", "starting_structure": "a calculated one from the Alexandria database"}, "ground_state": {"method": "r²SCAN", "program": "dft", "energy_above_hull_meV_per_atom": 35, "magnetic_order": "none"}, "notes_on_the_results": {"notes": ["The gradients are for atoms at rest. Vzz is the tensor's principal value of largest size, in 10²¹ V/m², and η its asymmetry. A site's number counts its element's sites in the structure's order. None is given as a value, since a gradient at Pt didn't settle.", "The gradient at Pt1 didn't settle, since its Vzz of about −0.25 changes by 0.11 on a coarser mesh of k-points.", "At Pt2, Vzz = −15.8 along c and η = 0.", "At Pt3, Vzz = −8.38 at right angles to c and η = 0.25.", "By Löwdin's projections, Pt2's d orbitals hold 9.06 electrons, and dxy + dx²−y² − (dxz + dyz)/2 − dz² is +0.02, with z along the axis of Vzz; Pt3's d orbitals hold 9.01 electrons, and dxy + dx²−y² − (dxz + dyz)/2 − dz² is +0.04, with z along the axis of Vzz. These counts move charge from anions to cations, so they compare only between sites with like neighbours, and to about 0.03 electron. A positive imbalance makes Vzz more positive, but uneven p orbitals, which aren't counted, often outweigh it.", "Vzz at other sites: Pd −3.22, Sn −2.88.", "At another element's site that isn't called unsure, a coarser mesh of k-points may change the gradient by up to a quarter, or by 0.04 × 10²¹ V/m² where it is small."]}, "run_times": {"this_property": ["r²SCAN single point with electric field gradients (8 atoms, 3,150 k-points, 800 eV cutoff): 44 s on 16 vCPUs (AMD EPYC).", "r²SCAN single point with electric field gradients (8 atoms, 1,440 k-points, 800 eV cutoff): 73 s on 4 vCPUs (AMD EPYC).", "r²SCAN single point (8 atoms, 810 k-points): 32 s on 4 vCPUs (AMD EPYC).", "Together these used 19 vCPU-minutes."]}}